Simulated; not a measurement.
{"formula": "V4SnC2As", "space_group": "P-6m2", "property": "plasma frequency and Fermi velocity", "method": {"name": "r²SCAN", "program": "The DFT code and BoltzTraP2 26.3.1", "known_error": "In our tests on 28 metals, its plasma frequencies missed the measured ones by 13% in the median and were mostly too high, most of all in the magnets Fe and FeSn, at 1.7 and 2.6 times the measured."}, "notes": ["BoltzTraP2 interpolated the bands from 192 irreducible k-points. The sums over the Fermi surface are at 300 K, without spin–orbit coupling. The plasma frequency is Drude's, unscreened. All electrons are taken to have one mean free path λ, which isn't calculated. Correlations that make electrons heavier are left out.", "These are the figures of the magnetic order that is given, and can change much with that order.", "The remaining notes are on the crystal's structure and ground state.", "r²SCAN puts grey tin, the reference for Sn, about 0.1 eV per atom too far below white tin, the metal (against the real difference in Mehl et al., arXiv:2010.07168). So a metal's formation energy can be about 0.1 eV too high for each Sn atom, as our fit to measured intermetallics also finds, with a wide scatter. That changes its energy above the hull only where elemental Sn is a competing phase.", "r²SCAN can give a metal moments that are too large, or that the real one lacks, and can choose the wrong order."], "caution": "The crystal's structure or ground state is in some doubt; see the notes after the results.", "structure": {"cell": {"a": 3.099, "c": 12.162}, "sites": [["V", "2g", 0, 0, 0.3541], ["V", "2h", "1/3", "2/3", 0.1858], ["Sn", "1a", 0, 0, 0], ["C", "2i", "2/3", "1/3", 0.2667], ["As", "1d", "1/3", "2/3", 0.5]], "relaxed_in": "r²SCAN", "starting_structure": "a calculated one from the Open Quantum Materials Database"}, "values": {"plasma_frequency_eV": 3.59, "rms_fermi_velocity_1e5_m_per_s": 3.51, "resistivity_times_mean_free_path_1e-16_ohm_m2": 15.1, "lowest_plasma_frequency_eV": 2.96, "highest_plasma_frequency_eV": 3.87, "resistivity_times_mean_free_path_along_best_axis_1e-16_ohm_m2": 12.8, "resistivity_times_mean_free_path_along_worst_axis_1e-16_ohm_m2": 23.6, "spin_polarisation_of_current_percent": -9}, "ground_state": {"method": "r²SCAN", "program": "dft", "energy_above_hull_meV_per_atom": 52, "magnetic_order": "ferromagnetic", "kind_of_order_is_decided_in_this_method": false}, "notes_on_the_results": {"notes": ["The plasma frequency is 3.87 eV in the ab plane and 2.96 along c, with a root mean square of 3.59.", "The resistivity times λ is 12.8 × 10⁻¹⁶ Ω m² in the ab plane and 23.6 along c, with a harmonic mean of 15.1.", "The mean plasma frequency is 2.42 eV for the majority spin and 2.65 eV for the minority spin, which add in squares. In these sums the two spins have 0.28 and 0.23 states per eV and atom, with root-mean-square velocities of 3.18 and 3.86 × 10⁵ m/s. With one relaxation time, the current's spin polarisation is 9%, in favour of the minority spin.", "The remaining notes are on the crystal's structure and ground state.", "The magnetic order is undecided, since the lowest states are too close to rank with confidence."]}, "run_times": {"this_property": ["r²SCAN single point with band energies, 3 runs (8 atoms, 1,024 k-points, spin-polarised): from 14 s (bands at 81 k-points) to 24 s (bands at 320 k-points) on 16 vCPUs (AMD EPYC), summing to 57 s.", "BoltzTraP2, band interpolation and Boltzmann transport, 2 runs (8 atoms, 12 bands): 7 s (192 irreducible k-points) and 8 s (81 irreducible k-points) on 4 vCPUs (Intel Xeon).", "Together these used 16 vCPU-minutes."]}}